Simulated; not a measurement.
{"formula": "Ti4NbRu3", "space_group": "Pmmm", "property": "relaxed structure and formation energy", "method": {"name": "r²SCAN", "program": "dft", "known_error": "On alloys and other crystals with few anions or none in our tests, it missed measured formation enthalpies by 0.05 eV per atom and volumes by 1.5% on average. Its competing phases and elements may have used any of our builds. Put on one zero, their energies agreed within 0.13 meV per atom in nine of ten, but about one magnetic run in fifty ended in another state."}, "notes": ["A learned potential took the relaxation's first steps, and DFT finished it. No distortion of lower symmetry was looked for, except any that an order of spins or orbitals brings, so the crystal may be unstable against one.", "The hull is built from a list of measured and predicted phases of these elements, in the same method. Most of those were relaxed by a learned potential and then loosely by DFT, which in a few left the potential's cell as it was.", "In our tests the cohesive energies of 22 transition metals missed by 0.4 eV per atom on average, and a compound carries its elements' errors in proportion.", "The states at the Fermi level are averaged over about 0.1 eV.", "A label such as Ti1 counts that element's sites, in the structure's order.", "The formation energy is relative to ω-Ti (lower in r²SCAN than its usual form), bcc Nb and hcp Ru.", "Our list of phases has no other structure of this formula, so none was compared."], "values": {"formation_energy_eV_per_atom": -0.578, "energy_above_hull_meV_per_atom": 62, "cohesive_energy_eV_per_atom": 6.08, "band_gap_eV": 0.0, "states_at_fermi_level_per_eV_per_atom": 0.72, "unenhanced_sommerfeld_coefficient_mJ_per_K2_per_mol_of_atoms": 1.7, "density_g_per_cm3": 8.1, "volume_Å3_per_atom": 15.05, "magnetic_order": "none", "dimensions_of_bonding": 3, "is_polar": false, "nearest_neighbours_Å": {"Ti–Ru": 2.61, "Ti–Nb": 2.69}, "neighbours": {"Ti1": "4 Nb at 2.69 Å, 4 Ru at 2.74 Å and 6 Ti (2 at 3.08 and 4 at 3.21 Å)", "Ti2": "8 Ru (4 at 2.66 and 4 at 2.69 Å) and 6 Ti (4 at 3.05 and 2 at 3.08 Å)", "Ti3": "6 Ru (2 at 2.61 and 4 at 2.69 Å), 2 Nb at 2.79 Å and 6 Ti (2 at 3.05, 2 at 3.08 and 2 at 3.21 Å)", "Nb": "8 Ti (4 at 2.69 and 4 at 2.79 Å), 2 Nb at 3.08 Å and 4 Ru at 3.16 Å", "Ru1": "8 Ti (4 at 2.61 and 4 at 2.69 Å) and 6 Ru (2 at 3.08 and 4 at 3.09 Å)", "Ru2": "8 Ti (2 at 2.66, 4 at 2.69 and 2 at 2.74 Å), 4 Ru (2 at 3.08 and 2 at 3.09 Å) and 2 Nb at 3.16 Å"}, "lowest_mixture_of_other_formulas": [{"formula": "Ti3Ru2", "space_group": "I4/mmm", "share_of_atoms": 0.625, "formation_energy_eV_per_atom": -0.688, "structure_is_from": "our own calculations"}, {"formula": "TiRu", "space_group": "Pm-3m", "share_of_atoms": 0.25, "formation_energy_eV_per_atom": -0.839, "structure_is_from": "the Materials Project"}, {"formula": "Nb", "share_of_atoms": 0.125}], "energy_above_that_mixture_meV_per_atom": 62}, "structure": {"cell": {"a": 3.076, "b": 4.406, "c": 8.883}, "sites": [["Ti", "1a", 0, 0, 0], ["Ti", "1c", 0, 0, 0.5], ["Ti", "2r", 0, 0.5, 0.2621], ["Nb", "1f", 0.5, 0.5, 0], ["Ru", "1h", 0.5, 0.5, 0.5], ["Ru", "2s", 0.5, 0, 0.2558]], "relaxed_in": "r²SCAN", "before_relaxation": {"source": "a calculated one from the Alexandria database", "space_group": "Pmmm", "cell": {"a": 3.086, "b": 4.433, "c": 8.915}, "sites": [["Ti", "1a", 0, 0, 0], ["Ti", "1c", 0, 0, 0.5], ["Ti", "2r", 0, 0.5, 0.2609], ["Nb", "1f", 0.5, 0.5, 0], ["Ru", "1h", 0.5, 0.5, 0.5], ["Ru", "2s", 0.5, 0, 0.2556]]}}, "notes_on_the_results": {"notes": ["No lower state came from starting with parallel or opposed spins."]}, "run_times": {"relaxation_and_ground_state": ["The learned potential PET-MAD, first guess at the structure, which DFT may not use (8 atoms): 13 s on 4 vCPUs (Intel Xeon).", "r²SCAN single point, 9 runs (8 atoms): from 7 s (252 k-points, light settings) to 20 s (252 k-points, spin-polarised, light settings) on 4 vCPUs (AMD EPYC), summing to 1.9 min.", "r²SCAN single point, 5 runs (16 atoms, spin-polarised, light settings): from 11 s to 24 s (both of those: 128 k-points) on 16 vCPUs (AMD EPYC), summing to 76 s.", "r²SCAN relaxation, 2 runs (8 atoms): 9 s (288 k-points, 6 steps) and 15 s (704 k-points, 5 steps) on 16 vCPUs (AMD EPYC).", "r²SCAN single point with band energies (8 atoms, 378 k-points, bands at 318 k-points): 6 s on 16 vCPUs (AMD EPYC).", "Together these used 37 vCPU-minutes."]}}